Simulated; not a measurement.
{"formula": "Au2PtAl", "space_group": "P4mm", "property": "relaxed structure and formation energy", "method": {"name": "r²SCAN", "program": "our DFT code", "known_error": "On alloys and other crystals with few anions or none in our tests, it missed measured formation enthalpies by 0.05 eV per atom and volumes by 1.5% on average. Its competing phases and elements may have used any of our builds. Put on one zero, their energies agreed within 0.13 meV per atom in nine of ten, but about one magnetic run in fifty ended in another state."}, "notes": ["The values with spin–orbit coupling rest on a further run, with no atom moved. All the others leave it out. In our tests on six compounds, our DFT code and VASP differed by 0.01 eV per atom on average in the coupling's effect on the formation energy.", "The hull is built from a list of measured and predicted phases of these elements, in the same method. Most of those were relaxed by a learned potential and then loosely by DFT, which in a few left the potential's cell as it was.", "In our tests the cohesive energies of 22 transition metals missed by 0.4 eV per atom on average, and a compound carries its elements' errors in proportion.", "The states at the Fermi level are averaged over about 0.1 eV.", "A label such as Au1 counts that element's sites, in the structure's order.", "The formation energy is relative to fcc Au, fcc Pt and fcc Al.", "Our list of phases has no other structure of this formula, so none was compared."], "structure": {"cell": {"a": 2.94, "c": 7.42}, "sites": [["Au", "1a", 0, 0, 0], ["Au", "1b", 0.5, 0.5, 0.2839], ["Pt", "1a", 0, 0, 0.5637], ["Al", "1b", 0.5, 0.5, 0.7628]], "relaxed_in": "r²SCAN", "before_relaxation": {"source": "a calculated one from the Alexandria database", "space_group": "Pmm2", "cell": {"a": 2.967, "b": 3.12, "c": 7.123}, "sites": [["Au", "1a", 0, 0, 0], ["Au", "1d", 0.5, 0.5, 0.2852], ["Pt", "1a", 0, 0, 0.5684], ["Al", "1d", 0.5, 0.5, 0.7618]]}}, "values": {"formation_energy_eV_per_atom": -0.441, "energy_above_hull_meV_per_atom": 114, "cohesive_energy_eV_per_atom": 4.47, "band_gap_eV": 0.0, "states_at_fermi_level_per_eV_per_atom": 0.28, "unenhanced_sommerfeld_coefficient_mJ_per_K2_per_mol_of_atoms": 0.65, "density_g_per_cm3": 15.94, "volume_Å3_per_atom": 16.04, "magnetic_order": "none", "formation_energy_with_spin_orbit_eV_per_atom": -0.427, "band_gap_with_spin_orbit_eV": 0.0, "states_at_fermi_level_with_spin_orbit_per_eV_per_atom": 0.29, "dimensions_of_bonding": 3, "is_polar": true, "nearest_neighbours_Å": {"Pt–Al": 2.55, "Au–Al": 2.72, "Au–Pt": 2.94}, "neighbours": {"Au1": "4 Al at 2.72 Å and 8 Au (4 at 2.94 and 4 at 2.96 Å)", "Au2": "4 Pt at 2.94 Å and 8 Au (4 at 2.94 and 4 at 2.96 Å) [cuboctahedron]", "Pt": "4 Al at 2.55 Å, 4 Au at 2.94 Å and 4 Pt at 2.94 Å", "Al": "4 Pt at 2.55 Å, 4 Au at 2.72 Å and 4 Al at 2.94 Å [distorted cuboctahedron]"}, "lowest_mixture_of_other_formulas": [{"formula": "PtAl", "space_group": "P2_13", "share_of_atoms": 0.5, "formation_energy_eV_per_atom": -1.11, "structure_is_from": "the Materials Project"}, {"formula": "Au", "share_of_atoms": 0.5}], "energy_above_that_mixture_meV_per_atom": 114}, "notes_on_the_results": {"notes": ["DFT reaches this structure both by itself and after a learned potential has taken the relaxation's first steps. No distortion of lower symmetry was looked for, except any that an order of spins or orbitals brings, so the crystal may be unstable against one.", "The crystal's relaxation began in space group Pmm2 with 4 atoms in the primitive cell, and ended within 0.03 Å of the higher symmetry of space group P4mm.", "No lower state came from starting with parallel spins."]}, "run_times": {"relaxation_and_ground_state": ["The learned potential PET-MAD, first guess at the structure, which DFT may not use (4 atoms): 13 s on 4 vCPUs (AMD EPYC).", "Our DFT code, r²SCAN single point, 5 runs (4 atoms): from 8 s (144 k-points, spin-polarised) to 15 s (486 k-points, spin-polarised, light settings) on 4 vCPUs (Intel Xeon), summing to 55 s.", "Our DFT code, r²SCAN relaxation, 3 runs (4 atoms, 8 steps): from 15 s (210 k-points) to 31 s (616 k-points) on 4 vCPUs (Intel Xeon), summing to 61 s.", "Our DFT code, r²SCAN relaxation (4 atoms, 3,072 k-points, 8 steps): 35 s on 16 vCPUs (Intel Xeon).", "Our DFT code, r²SCAN single point with band energies (4 atoms, 726 k-points, bands at 288 k-points): 16 s on 4 vCPUs (Intel Xeon).", "Our DFT code, r²SCAN single point with density of states (4 atoms, 2,250 k-points): 32 s on 4 vCPUs (Intel Xeon).", "Our DFT code, r²SCAN+SOC single point with density of states (4 atoms, 2,250 k-points): 22 s on 16 vCPUs (Intel Xeon).", "Together these used 27 vCPU-minutes."]}}